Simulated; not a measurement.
{"formula": "Cs2SeS4", "space_group": "C2/m", "property": "electric field gradients and quadrupole couplings", "method": {"name": "r²SCAN+rVV10", "program": "our DFT code", "known_error": "In our tests on 74 crystals, 83 quadrupole couplings of various elements lay typically 10% from the measured ones, and within 25% four times in five, though small ones can be far off."}, "notes": ["The gradients are for atoms at rest. Vzz is the tensor's principal value of largest size. A coupling is the size of eQVzz/h, for the isotope's tabulated quadrupole moment Q (Stone, IAEA, INDC(NDS)-0833, 2021).", "The remaining notes are on the crystal's structure and ground state.", "The gap in r²SCAN+rVV10 is typically 20 to 30% too narrow, by our tests."], "caution": "Some of these results are doubtful; see the notes after them.", "values": {"sites": {"Cs": {"Vzz_1e21_V_per_m2": -6.55, "asymmetry": 0.11, "isotope": "133Cs", "quadrupole_coupling_size_MHz": 0.543, "highest_NQR_line_MHz": 0.116}, "Se": {"Vzz_1e21_V_per_m2": -69.0, "asymmetry": 0.09}, "S": {"Vzz_1e21_V_per_m2": 22.0, "asymmetry": 0.81, "Vzz_axis": "towards a neighbouring S", "isotope": "33S", "quadrupole_coupling_size_MHz": 36.8, "highest_NQR_line_MHz": 20.3}}}, "structure": {"cell": {"a": 11.49, "b": 8.223, "c": 4.914, "beta": 114.33}, "sites": [["Cs", "4i", 0.3166, 0, 0.6583], ["Se", "2a", 0, 0, 0], ["S", "8j", 0.0643, 0.2213, 0.7198]], "relaxed_in": "r²SCAN+rVV10", "starting_structure": "a calculated one, made by putting other elements into a structure from the Materials Project or the Crystallography Open Database and relaxing it with the learned potential PET-OMat"}, "ground_state": {"method": "r²SCAN+rVV10", "program": "our DFT code", "energy_above_hull_meV_per_atom": 28, "magnetic_order": "none"}, "repeats": [{"of": "a calculation of field gradients", "report": ["Electric field gradients at S, by VASP in r²SCAN+rVV10, for the crystal at rest. Vzz is the tensor's principal value of largest size, in 10²¹ V/m², and η its asymmetry. C_Q is the size of eQVzz/h, for ³³S, which has spin 3/2 and Q = −69.4 mb. Every atom is held where it was in our DFT code's calculation of the field gradients.", "S: Vzz = +21.5 towards a neighbouring S and η = 0.82, so ³³S has C_Q = 36.1 MHz and its NQR line at 20.0 MHz.", "Vzz at other sites: Cs −6.65, Se −67.7.", "In our tests in r²SCAN, gradients of over 10²¹ V/m² differed between the two codes by 2.5% in the median, and by 14% or more at one site in ten.", "The number of sites follows from the structure, which the repeat holds, so it isn't checked."]}], "notes_on_the_results": {"notes": ["By Löwdin's projections, S's p orbital along the axis of Vzz holds 1.06 electrons, and the two across it 1.63 each on average. These counts move charge from anions to cations, so they compare only between sites with like neighbours, and to about 0.03 electron. In our tests such counts followed large changes of a gradient, but not always those of about 10%.", "Where the asymmetry is near 1, Vzz's sign and axis say little."]}, "run_times": {"this_property": ["Our DFT code, r²SCAN+rVV10 single point with electric field gradients (7 atoms, 192 k-points): 26 s on 4 vCPUs (Intel Xeon).", "Our DFT code, r²SCAN+rVV10 single point (7 atoms, 192 k-points): 38 s on 4 vCPUs (Intel Xeon).", "Together these used 4.3 vCPU-minutes."]}}